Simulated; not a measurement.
{"formula": "LaRhSn", "space_group": "C2/m", "property": "Bader charges", "method": {"name": "r²SCAN, with Bader's analysis of the density", "program": "our DFT code", "known_error": "In our tests on over 100 crystals, our DFT code's and VASP's mean charges of an element differed by 0.01 e in the median, and by about 0.3 e at most, in perchlorates, where our DFT code's match a calculation with all the electrons."}, "notes": ["A Bader charge is not an oxidation state: in a salt it's usually smaller, and in an alloy it also counts how the atoms share the space.", "Our own script averages the atoms' charges, and gives any maximum of the density on a bond between two like atoms of a non-metal or metalloid to those atoms.", "Electrons between the atoms, as in an electride, count as an atom's unless the density has a maximum there.", "The values leave out spin–orbit coupling."], "structure": {"cell": {"a": 11.93, "b": 4.749, "c": 5.291, "beta": 101.69}, "sites": [["La", "4i", 0.1288, 0, 0.3211], ["Rh", "4i", 0.1945, 0, 0.8458], ["Sn", "4i", 0.4086, 0, 0.1812]], "relaxed_in": "r²SCAN", "starting_structure": "a calculated one from the Alexandria database"}, "values": {"mean_charges_e": {"La": 1.42, "Rh": -1.11, "Sn": -0.31}, "mean_basin_volumes_Å3": {"La": 23.0, "Rh": 23.0, "Sn": 27.4}}, "ground_state": {"method": "r²SCAN", "program": "our DFT code", "energy_above_hull_meV_per_atom": 0, "magnetic_order": "none"}, "run_times": {"this_property": ["Our DFT code, r²SCAN single point with Bader charges (6 atoms, 720 k-points): 7 s on 16 vCPUs (AMD EPYC)."]}}